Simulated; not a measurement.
{"formula": "Mg4Ta2O9", "space_group": "P-3c1", "property": "relaxed structure and ground state", "method": {"name": "HSEsol", "program": "dft", "in_general": "The crystal is relaxed with density functional theory in a plane-wave PAW code, using HSEsol, a hybrid of PBEsol with a quarter of exact exchange at short range, with spin. DFT starts from a learned potential's guess (PET-MAD or PET-OMat) where that lies near the starting structure, and from the starting structure too where the guess goes far. A few collinear magnetic orders are tried wherever a moment survives, and the relaxation keeps the starting symmetry unless such an order lowers it. All this is at 0 K, for perfectly ordered crystals, without zero-point energy, spin–orbit coupling, a Hubbard U or long-range dispersion forces. Here r²SCAN relaxes each crystal first and searches its magnetic orders. HSEsol then relaxes it again on a coarser k-mesh, and its energy is corrected to the usual mesh by the change that r²SCAN shows between the two. In HSE06, where we tested it, that leaves an error of about 2 meV per atom in an insulator, and up to 20 in a metal. Where both functionals give a crystal no moments and a gap of over 0.15 eV, and r²SCAN shows that the coarser mesh displaces its structure, that is corrected in the same way.", "caveats": ["HSEsol keeps HSE06's screening length, which HSE06's authors chose partly by its agreement with 13 solids' measured band gaps, and this crystal may have been among them."]}, "structure": {"cell": {"a": 5.125, "c": 13.921}, "sites": [["Mg", "4d", "1/3", "2/3", 0.0163], ["Mg", "4d", "1/3", "2/3", 0.3093], ["Ta", "4c", 0, 0, 0.1426], ["O", "6f", 0.2874, 0, 0.25], ["O", "12g", 0.0291, 0.347, 0.9153]], "relaxed_in": "HSEsol", "starting_structure": "a measured one from the Crystallography Open Database", "before_relaxation": {"space_group": "P-3c1", "cell": {"a": 5.165, "c": 14.046}, "sites": [["Mg", "4d", "1/3", "2/3", 0.0164], ["Mg", "4d", "1/3", "2/3", 0.3085], ["Ta", "4c", 0, 0, 0.1426], ["O", "6f", 0.29, 0, 0.25], ["O", "12g", 0.033, 0.351, 0.914]]}}, "values": {"volume_Å3_per_atom": 10.55, "density_g_per_cm3": 6.33, "formation_energy_eV_per_atom": -3.006, "band_gap_eV": 6.01, "least_direct_gap_eV": 6.01, "magnetic_order": "none"}, "measured": ["Measured at an unlisted temperature: a = 5.165 Å and c = 14.046 Å (Halle and Müller-Buschbaum, Zeitschrift für anorganische und allgemeine Chemie, 1988; COD 2002422). The relaxed volume is 2.4% smaller. In the measured cell, the relaxed fractional coordinates put every atom within 0.03 Å of its measured place."], "notes_on_the_results": {"notes": ["Relaxed Mg₄Ta₂O₉: space group P-3c1, 30 atoms in the primitive cell, 10.55 Å³ per atom, 6.33 g/cm³", "Neighbours: Mg1 has 6 O (3 at 2.06 and 3 at 2.13 Å) [MgO₆ octahedron, angles 81 to 100°]. Mg2 has 6 O (3 at 2.01 and 3 at 2.18 Å) [MgO₆ octahedron, angles 79 to 104°]. Ta has 6 O (3 at 1.89 and 3 at 2.10 Å) [TaO₆ octahedron, uneven bonds, angles 75 to 103°]. O1 has 2 Mg at 2.01 Å and 2 Ta at 2.10 Å. O2 has 1 Ta at 1.89 Å and 3 Mg (1 at 2.06, 1 at 2.13 and 1 at 2.18 Å). The shortest Mg–Mg distance is 2.88 Å, Ta–Ta 2.99 Å and Mg–Ta 3.03 Å.", "Formation energy: −3.006 eV per atom, from hcp Mg (space group P6_3/mmc), bcc Ta (space group Im-3m) and O₂ molecules.", "Magnetism: no moments.", "r²SCAN had relaxed the crystal to 10.76 Å³ per atom.", "Band gap (HSEsol): 6.01 eV, direct, at Γ. On this structure r²SCAN's gap is 4.95 eV, and direct."]}, "run_times": {"this_calculation": ["r²SCAN single point, 2 runs (30 atoms): 3 s (9 k-points) and 45 s (36 k-points, spin-polarised) on 4 vCPUs.", "r²SCAN single point, 2 runs (30 atoms, 144 k-points): 10 s each on 16 vCPUs (AMD EPYC).", "r²SCAN relaxation (30 atoms, 36 k-points, 5 steps): 24 s on 16 vCPUs (AMD EPYC).", "HSEsol relaxation (30 atoms, 9 k-points, 5 steps): 64 s on 16 vCPUs (AMD EPYC).", "r²SCAN single point with band energies (30 atoms, 36 k-points, bands at 48 k-points): 11 s on 16 vCPUs (Intel Xeon).", "r²SCAN single point with band energies (30 atoms, 36 k-points, bands at 16 k-points): 13 s on 4 vCPUs (AMD EPYC).", "HSEsol single point with band energies (30 atoms, 36 k-points, bands at 1 k-point): 41 s on 16 vCPUs (AMD EPYC).", "Together these used 47 vCPU-minutes."]}}